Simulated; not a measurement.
{"material": "CuZn(110) on WB(112) (α-MoB structure)", "family": "metal films on borides", "design": {"metal": "CuZn(110)", "substrate": "WB(112)"}, "interface": "CuZn(110) on WB(112) (α-MoB structure)", "metal_structure": "caesium chloride", "model": "A clean film on a clean face, at 0 K. It is strained to a common cell with at least six of its atoms to a layer, and never to a smaller one or a multiple of that, even where the two lattices match, so it usually meets the face at many different sites. The work of adhesion is the work to part them, or twice the metal's surface energy if that is less. The contact angle follows from it by the Young–Dupré equation.", "method": "r²SCAN+rVV10 with PAW at 450 eV, in the DFT code. The learned potential PET-MAD searched for the face's reconstruction and the film's placing, and DFT relaxed the lowest that it found, with the ceramic's lower half held and the film's outer layers rigid. There is no dipole correction. Each material's crystal and surface energy, and an insulator's band edges, were calculated once beforehand, and aren't among this design's timed runs.", "check_against_measurements": {"summary": "The work of adhesion was compared with published wetting, mostly read at second hand (Samsonov 1973, Passerone 2006 and 2007, and others). Nearly all is of liquid drops, whose works were divided by 0.78, the median ratio of the liquids' measured tensions to the calculated surface energies. On 18 pairs, changes were 1.21 J/m² off, against 1.36 for predicting none. All 18 were calculated to wet fully, though 13 were measured at over 90°, perhaps on oxidised faces. Each value is then twice the metal's surface energy, whatever the substrate. With one disputed pair, Cu on TiB₂, the method is no better than predicting no change. The height is unchecked. Those pairs are all on TiB₂, ZrB₂ and HfB₂, so the other borides are unchecked, as are films of Sb, Bi and compounds.", "properties": {"work of adhesion": {"bar": "missed, with an error in a change of 1.21 J/m² where at most 0.45 was allowed, and 55% of signs right where 80% were needed", "least_change_taken_as_resolved": "1.3 J/m²"}}}, "known_limit": "The work to part is the strained film's, while the metal's surface energy is the unstrained one. The contact angle, the cap on the work of adhesion and any interface energy therefore mix the two, and may be biased where the strain changes the film's area by over 5%, as it does in this cell. The size of that bias wasn't calculated.", "warnings": ["The film is perfectly ordered, and none of its elements is let gather at a face. Its contact angle is only formal."], "work_of_adhesion_J_per_m2": 3.16, "work_to_part_J_per_m2": 3.16, "work_to_part_before_sides_relax_J_per_m2": 3.64, "work_to_part_by_PET_MAD_J_per_m2": 2.71, "given_back_as_sides_relax_J_per_m2": {"film": 0.19, "ceramic": 0.3}, "contact_angle_degrees": 17, "metal_surface_energy_J_per_m2": 1.61, "ceramic_surface_energy_mean_of_both_faces_J_per_m2": 2.81, "first_layer_above_highest_ceramic_atom_angstrom": 1.86, "first_layer_to_nearest_ceramic_atom": {"Cu–B": {"least_angstrom": 2.07, "mean_angstrom": 2.49, "film_atoms": 6, "film_atoms_near_the_least": 4, "near_means_within_angstrom": 0.35}, "Cu–W": {"least_angstrom": 2.57, "mean_angstrom": 2.66, "film_atoms": 6, "film_atoms_near_the_least": 6, "near_means_within_angstrom": 0.35}, "Zn–B": {"least_angstrom": 2.28, "mean_angstrom": 2.5, "film_atoms": 6, "film_atoms_near_the_least": 4, "near_means_within_angstrom": 0.35}, "Zn–W": {"least_angstrom": 2.69, "mean_angstrom": 2.81, "film_atoms": 6, "film_atoms_near_the_least": 6, "near_means_within_angstrom": 0.35}}, "in_the_top_angstrom_of_a_cell_of_the_bare_face": "4 B and 4 W", "area_angstrom2": 77.0, "film_principal_strains": [0.0607, 0.0133], "angle_as_laid_between_film_shortest_in_plane_bond_and_face_shortest_repeat_degrees": 56.0, "k_mesh": [3, 3, 1], "crystals": ["WB is indexed in I41/amd, with a = 3.124 Å, c = 16.869 Å, as DFT relaxed it. It started from the Crystallography Open Database's entry 9008954, which PET-MAD relaxed first.", "CuZn is indexed in Pm-3m, with a = 2.906 Å, as DFT relaxed it. It started from the Crystallography Open Database's entry 9008814, which PET-MAD relaxed first."], "structure_relaxed_by_PET_MAD": {"cell_angstrom": [[0.0, 8.719, 0.0], [-8.835, 0.0, 0.0], [0.0, 0.0, 26.212]], "elements": ["B", "B", "B", "B", "W", "W", "W", "W", "W", "W", "W", "W", "B", "B", "B", "B", "B", "B", "B", "B", "W", "W", "W", "W", "W", "W", "W", "W", "B", "B", "B", "B", "B", "B", "B", "B", "W", "W", "W", "W", "W", "W", "W", "W", "B", "B", "B", "B", "B", "B", "B", "B", "W", "W", "W", "W", "W", "W", "W", "W", "B", "B", "B", "B", "Zn", "Zn", "Zn", "Zn", "Zn", "Zn", "Cu", "Cu", "Cu", "Cu", "Cu", "Cu", "Zn", "Zn", "Zn", "Zn", "Zn", "Zn", "Cu", "Cu", "Cu", "Cu", "Cu", "Cu", "Zn", "Zn", "Zn", "Zn", "Zn", "Zn", "Cu", "Cu", "Cu", "Cu", "Cu", "Cu", "Zn", "Zn", "Zn", "Zn", "Zn", "Zn", "Cu", "Cu", "Cu", "Cu", "Cu", "Cu"], "positions_angstrom": [[-1.116, 6.413, 5.5], [-5.533, 6.413, 5.5], [-4.404, 2.053, 5.5], [-8.822, 2.053, 5.5], [-2.214, 2.634, 5.838], [-6.631, 2.634, 5.838], [-3.307, 6.994, 5.838], [-7.725, 6.994, 5.838], [-1.119, 0.02, 6.148], [-5.537, 0.02, 6.148], [-4.402, 4.379, 6.148], [-8.819, 4.379, 6.148], [-2.165, 5.002, 5.744], [-6.582, 5.002, 5.744], [-3.356, 0.642, 5.743], [-7.773, 0.642, 5.743], [-3.326, 5.796, 7.663], [-7.744, 5.796, 7.663], [-2.195, 1.437, 7.663], [-6.613, 1.437, 7.663], [-4.392, 2.096, 7.854], [-8.81, 2.096, 7.854], [-1.129, 6.456, 7.854], [-5.547, 6.456, 7.854], [-3.313, 8.185, 8.246], [-7.73, 8.185, 8.246], [-2.209, 3.826, 8.246], [-6.626, 3.826, 8.246], [-4.417, 4.491, 8.42], [0.0, 4.491, 8.42], [-1.104, 0.132, 8.42], [-5.522, 0.132, 8.42], [-1.113, 5.24, 9.81], [-5.534, 5.237, 9.805], [-4.404, 0.878, 9.804], [0.01, 0.882, 9.812], [-2.191, 1.559, 9.973], [-6.614, 1.558, 9.957], [-3.323, 5.917, 9.958], [-7.746, 5.917, 9.974], [-1.117, 7.647, 10.383], [-5.542, 7.643, 10.367], [-4.395, 3.283, 10.367], [-8.82, 3.288, 10.384], [-2.198, 3.959, 10.597], [-6.628, 3.961, 10.588], [-3.31, 8.32, 10.587], [-7.74, 8.319, 10.597], [-3.319, 4.68, 12.004], [-7.73, 4.693, 12.076], [-2.208, 0.334, 12.076], [-6.62, 0.322, 12.006], [-4.406, 1.027, 12.075], [-8.836, 1.044, 12.096], [-1.102, 5.402, 12.095], [-5.53, 5.387, 12.076], [-3.35, 7.07, 12.44], [-7.737, 7.098, 12.485], [-2.198, 2.74, 12.486], [-6.583, 2.711, 12.442], [-4.386, 3.377, 12.656], [-8.767, 3.37, 12.697], [-1.166, 7.734, 12.697], [-5.55, 7.734, 12.654], [-6.4, 9.191, 14.314], [-6.329, 12.956, 14.637], [-9.026, 8.594, 14.589], [-9.723, 12.957, 14.583], [-12.408, 8.612, 14.626], [-12.348, 13.555, 14.309], [-4.466, 11.069, 14.469], [-5.438, 6.712, 14.468], [-8.198, 11.01, 14.525], [-7.982, 6.139, 14.874], [-10.747, 10.512, 14.878], [-10.55, 6.652, 14.525], [-6.397, 10.68, 16.499], [-6.342, 6.049, 16.689], [-9.244, 10.508, 16.721], [-9.48, 6.168, 16.718], [-12.383, 10.418, 16.689], [-12.32, 6.306, 16.501], [-5.134, 8.32, 16.57], [-4.736, 12.684, 16.564], [-7.729, 8.253, 16.627], [-8.008, 12.734, 16.543], [-10.742, 8.377, 16.544], [-10.963, 12.614, 16.647], [-6.416, 8.716, 18.656], [-6.416, 13.075, 18.656], [-9.361, 8.716, 18.656], [-9.361, 13.075, 18.656], [-12.306, 8.716, 18.656], [-12.306, 13.075, 18.656], [-4.943, 10.896, 18.656], [-4.943, 6.536, 18.656], [-7.888, 10.896, 18.656], [-7.888, 6.536, 18.656], [-10.833, 10.896, 18.656], [-10.833, 6.536, 18.656], [-6.416, 10.896, 20.712], [-6.416, 6.536, 20.712], [-9.361, 10.896, 20.712], [-9.361, 6.536, 20.712], [-12.306, 10.896, 20.712], [-12.306, 6.536, 20.712], [-4.943, 8.716, 20.712], [-4.943, 13.075, 20.712], [-7.888, 8.716, 20.712], [-7.888, 13.075, 20.712], [-10.833, 8.716, 20.712], [-10.833, 13.075, 20.712]]}, "structure_relaxed_by_DFT": {"cell_angstrom": [[0.0, 8.719, 0.0], [-8.835, 0.0, 0.0], [0.0, 0.0, 26.212]], "elements": ["B", "B", "B", "B", "W", "W", "W", "W", "W", "W", "W", "W", "B", "B", "B", "B", "B", "B", "B", "B", "W", "W", "W", "W", "W", "W", "W", "W", "B", "B", "B", "B", "B", "B", "B", "B", "W", "W", "W", "W", "W", "W", "W", "W", "B", "B", "B", "B", "B", "B", "B", "B", "W", "W", "W", "W", "W", "W", "W", "W", "B", "B", "B", "B", "Zn", "Zn", "Zn", "Zn", "Zn", "Zn", "Cu", "Cu", "Cu", "Cu", "Cu", "Cu", "Zn", "Zn", "Zn", "Zn", "Zn", "Zn", "Cu", "Cu", "Cu", "Cu", "Cu", "Cu", "Zn", "Zn", "Zn", "Zn", "Zn", "Zn", "Cu", "Cu", "Cu", "Cu", "Cu", "Cu", "Zn", "Zn", "Zn", "Zn", "Zn", "Zn", "Cu", "Cu", "Cu", "Cu", "Cu", "Cu"], "positions_angstrom": [[-1.116, 6.413, 5.5], [-5.533, 6.413, 5.5], [-4.404, 2.053, 5.5], [-8.822, 2.053, 5.5], [-2.214, 2.634, 5.838], [-6.631, 2.634, 5.838], [-3.307, 6.994, 5.838], [-7.725, 6.994, 5.838], [-1.119, 0.02, 6.148], [-5.537, 0.02, 6.148], [-4.402, 4.379, 6.148], [-8.819, 4.379, 6.148], [-2.165, 5.002, 5.744], [-6.582, 5.002, 5.744], [-3.356, 0.642, 5.743], [-7.773, 0.642, 5.743], [-3.326, 5.796, 7.663], [-7.744, 5.796, 7.663], [-2.195, 1.437, 7.663], [-6.613, 1.437, 7.663], [-4.392, 2.096, 7.854], [-8.81, 2.096, 7.854], [-1.129, 6.456, 7.854], [-5.547, 6.456, 7.854], [-3.313, 8.185, 8.246], [-7.73, 8.185, 8.246], [-2.209, 3.826, 8.246], [-6.626, 3.826, 8.246], [-4.417, 4.491, 8.42], [0.0, 4.491, 8.42], [-1.104, 0.132, 8.42], [-5.522, 0.132, 8.42], [-1.11, 5.233, 9.8], [-5.532, 5.238, 9.798], [-4.406, 0.879, 9.798], [0.007, 0.875, 9.8], [-2.195, 1.551, 9.966], [-6.617, 1.553, 9.949], [-3.32, 5.912, 9.949], [-7.743, 5.91, 9.966], [-1.12, 7.631, 10.381], [-5.539, 7.635, 10.372], [-4.398, 3.276, 10.372], [-8.816, 3.272, 10.381], [-2.202, 3.942, 10.575], [-6.631, 3.946, 10.562], [-3.306, 8.305, 10.561], [-7.735, 8.302, 10.575], [-3.317, 4.668, 12.014], [-7.723, 4.682, 12.081], [-2.213, 0.323, 12.083], [-6.621, 0.308, 12.018], [-4.41, 1.002, 12.058], [-8.84, 1.015, 12.067], [-1.098, 5.373, 12.066], [-5.525, 5.363, 12.058], [-3.349, 7.058, 12.423], [-7.745, 7.086, 12.477], [-2.19, 2.727, 12.477], [-6.583, 2.7, 12.424], [-4.391, 3.355, 12.658], [-8.768, 3.349, 12.694], [-1.165, 7.713, 12.694], [-5.544, 7.712, 12.657], [-6.424, 9.13, 14.338], [-6.367, 12.993, 14.599], [-9.101, 8.648, 14.581], [-9.634, 13.012, 14.578], [-12.366, 8.639, 14.594], [-12.309, 13.487, 14.334], [-4.513, 11.044, 14.451], [-5.384, 6.683, 14.451], [-8.201, 11.004, 14.487], [-7.947, 6.281, 14.908], [-10.779, 10.639, 14.903], [-10.54, 6.646, 14.484], [-6.397, 10.714, 16.457], [-6.313, 6.062, 16.675], [-9.23, 10.533, 16.696], [-9.504, 6.18, 16.693], [-12.416, 10.422, 16.673], [-12.335, 6.35, 16.456], [-5.145, 8.34, 16.524], [-4.747, 12.697, 16.525], [-7.737, 8.292, 16.584], [-7.996, 12.774, 16.518], [-10.744, 8.414, 16.519], [-10.987, 12.65, 16.587], [-6.42, 8.708, 18.615], [-6.42, 13.068, 18.615], [-9.365, 8.708, 18.615], [-9.365, 13.068, 18.615], [-12.31, 8.708, 18.615], [-12.31, 13.068, 18.615], [-4.947, 10.888, 18.615], [-4.947, 6.528, 18.615], [-7.892, 10.888, 18.615], [-7.892, 6.528, 18.615], [-10.837, 10.888, 18.615], [-10.837, 6.528, 18.615], [-6.42, 10.888, 20.67], [-6.42, 6.528, 20.67], [-9.365, 10.888, 20.67], [-9.365, 6.528, 20.67], [-12.31, 10.888, 20.67], [-12.31, 6.528, 20.67], [-4.947, 8.708, 20.67], [-4.947, 13.068, 20.67], [-7.892, 8.708, 20.67], [-7.892, 13.068, 20.67], [-10.837, 8.708, 20.67], [-10.837, 13.068, 20.67]]}, "run_times": ["search of a film's placings with PET-MAD (112 atoms): 85 s on 16 vCPUs (AMD EPYC).", "r²SCAN+rVV10 relaxation of a slab, 5 runs (48 to 112 atoms): 73 to 286 s each on 16 vCPUs (AMD EPYC, Intel Xeon)."]}